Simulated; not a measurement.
{"formula": "Ag2Au8Al3", "space_group": "Cmmm", "property": "optical response and colour of a metal", "method": {"name": "r²SCAN", "program": "dft", "known_error": "In our tests on 21 metals, its reflectance near 633 nm missed the measured one by 4 percentage points in the median, but by 19 to 28 in copper, TiN and AuAl₂, and in an earlier test by 38 in VN."}, "notes": ["The spectrum is that of independent particles, without local fields or spin–orbit coupling. The free electrons' damping isn't calculated, but taken as 0.1 eV. The transitions between bands are smeared by 0.1 eV, and their lifetimes, which would smooth peaks and dips, are left out.", "A reflectance is a flat surface's at normal incidence, and the colour is that of its mirror reflection in daylight. They and ε are means over polarisations. The film is free-standing and has that mean ε, and the sunlight is AM1.5G. The sphere is far smaller than the wavelength, and a value for a range is a mean over photon energy.", "r²SCAN puts the filled d bands of Au too high, so any transitions from them begin too low, in a true metal by some tenths of an eV.", "The lowest plasmon is taken as the first energy at which ε₁ rises through zero with an ε₂ under 2, or under 5 if that zero is sharp."], "values": {"unscreened_plasma_energy_of_free_electrons_eV": 6.31, "least_unscreened_plasma_energy_over_polarisations_eV": 5.63, "polarisation_of_plasmon_and_onset": "along c", "lowest_plasmon_eV": null, "interband_onset_eV": null, "reflectance_percent": {"450 nm": 66, "550 nm": 71, "633 nm": 79, "650 nm": 80}, "permittivity_at_633_nm": {"ε1": -18, "ε2": 10}, "interband_ε2": {"0.5 eV": 104, "0.75 eV": 58, "1 eV": 38, "1.25 eV": 27, "1.5 eV": 22, "2 eV": 9.4, "3 eV": 6.8, "5 eV": 4.0}, "plasmonic_quality_−ε1/ε2_at_633_nm": 1.7, "colour_CIELAB": {"L*": 88, "a*": 2, "b*": 5, "C*": 6}, "sunlight_absorbed_by_an_opaque_piece_percent": 22, "daylight_through_a_10_nm_film_percent": 33, "width_of_hyperbolic_range_eV": 0.0, "absorption_of_a_small_sphere_in_water_um2_per_um3": {"400 to 700 nm": 20, "700 to 1350 nm": 2.7}, "mean_interband_ε2_from_800_to_2500_nm": 45}, "structure": {"cell": {"a": 7.785, "b": 14.813, "c": 4.206}, "sites": [["Ag", "4i", 0, 0.2426, 0], ["Au", "4j", 0, 0.1108, 0.5], ["Au", "4j", 0, 0.3692, 0.5], ["Au", "8p", 0.2359, 0.3905, 0], ["Al", "2a", 0, 0, 0], ["Al", "4h", 0.281, 0, 0.5]], "relaxed_in": "r²SCAN", "starting_structure": "a calculated one from the Alexandria database"}, "ground_state": {"method": "r²SCAN", "program": "dft", "energy_above_hull_meV_per_atom": 87, "magnetic_order": "none"}, "notes_on_the_results": {"notes": ["The free electrons' plasma energy is 6.31 eV (5.9 along a, 5.6 along b and 7.3 along c). The plasmon is given for light polarised along c, where the crystal conducts best. That polarisation's ε₁ first rises through zero at 7.74 eV, but with an ε₂ of 2.7 that is too damped to count as a plasmon. With such a loss a zero counts only if its width is under a fifth of its energy, and this one's width is more than that energy. That polarisation has no plasmon up to 21 eV.", "For light polarised along c, the ε₂ of the transitions between bands is already over 1 at 0.3 eV, the lowest energy that is looked at, so no onset is given.", "At 633 nm, by axis, ε is −22 + 10i along a, −11 + 12i along b and −21 + 9.4i along c. Depending on the polarisation, it reflects 85% along a, 68% along b and 85% along c, a contrast of 17 points.", "The absorption of a small sphere of it in water has no strong, clear peak between 0.5 and 5 eV, but rises to 99 μm² per μm³ by 5 eV. The sphere's plasmon needs ε₁ near −3.5 and a small ε₂.", "From 5.88 eV to 7.08 eV, ε₁ is negative for one polarisation and positive for another, and that is the widest of several such stretches. But to count as hyperbolic it has to be larger in size than ε₂ in both, and no such range is 0.05 eV wide. Within that stretch it comes nearest at 6.28 eV, where ε is −0.41 + 3.1i along a, 0.25 + 4.0i along b and −0.44 + 3.7i along c."]}, "run_times": {"this_property": ["r²SCAN single point with independent-particle optics (13 atoms, 240 k-points, 60-point k-mesh for the optics, 173 bands, k·p interpolation between the k-points): 2.7 min on 4 vCPUs (Intel Xeon)."]}}